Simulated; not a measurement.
{"formula": "Bi3SbS6", "space_group": "Cmc2_1", "property": "refractive index and optical absorption", "method": {"name": "r²SCAN with spin–orbit coupling, by independent particles, with the shift that would give HSE06's gap without the coupling, and without excitons, local fields or phonons", "program": "dft", "known_error": "In our tests it missed 15 measured gaps of compounds of Tl, Pb or Bi by 0.4 eV on average, mostly too low, and eight refractive indices were 4% too high."}, "notes": ["Each transition is smeared by 0.1 eV, which limits how well an onset is placed.", "Local fields, which are strong in a molecule or a molecular ion, would lower the index most along its bonds, and can halve the birefringence.", "The remaining notes are on the crystal's structure and ground state.", "Without spin–orbit coupling, the gap in r²SCAN+rVV10 of a compound of Pb, Bi or Po can be far wider than the real one, as it is in PbTe and Bi₂Te₃.", "With spin–orbit coupling a gap in r²SCAN+rVV10 is usually too narrow, so it needn't be nearer the real one than the gap without."], "structure": {"cell": {"a": 10.913, "b": 13.848, "c": 6.943}, "sites": [["Bi", "4a", 0, 0.1066, 0], ["Bi", "8b", 0.1926, 0.39, 0.0268], ["Sb", "4a", 0, 0.3297, 0.5851], ["S", "4a", 0, 0.2652, 0.2098], ["S", "4a", 0, 0.476, 0.8389], ["S", "8b", 0.1613, 0.2376, 0.7574], ["S", "8b", 0.1724, 0.0297, 0.2379]], "relaxed_in": "r²SCAN+rVV10", "starting_structure": "a calculated one from the Alexandria database"}, "values": {"refractive_index_at_long_wavelengths": 3.61, "electronic_permittivity": 13.1, "refractive_index_at_589_nm": 4.47, "refractive_index_at_589_nm_by_polarisation": {"along a": 4.36, "along b": 4.44, "along c": 4.61}, "birefringence_at_long_wavelengths": 0.332, "birefringence_at_589_nm": 0.257, "abbe_number": null, "onset_of_direct_absorption_at_1_per_μm_eV": 1.34, "onset_above_band_gap_eV": 0.14, "onset_of_direct_absorption_at_10_per_μm_eV": 1.65, "direct_absorption_at_589_nm_per_μm": 25, "efficiency_of_an_ideal_solar_cell_0.5_μm_thick_by_direct_absorption_percent": 28.4}, "ground_state": {"method": "r²SCAN+rVV10", "program": "dft", "energy_above_hull_meV_per_atom": 92, "magnetic_order": "none"}, "notes_on_the_results": {"notes": ["Every transition is moved up by 0.33 eV, which without the coupling would make the least direct gap 1.91 eV, as in HSE06. The coupling narrows r²SCAN's least direct gap by 0.59 eV, to 0.99 eV, which the shift makes 1.32 eV. It narrows r²SCAN's band gap by 0.46 eV, and the same change turns the 1.66 eV in HSE06 into 1.20 eV.", "Some polarisation reaches 1 per μm at 1.32 eV, and at 1.42 eV all of them do, a spread of 0.10 eV. By axis, it is first reached at 1.42 eV along a, 1.32 eV along b and 1.36 eV along c.", "Up to 8 eV, the mean ε₂, smoothed, has a peak of 16 at 3.0 eV.", "Light of 589 nm lies above the direct gap, so the index there is the real part of a complex one, which we haven't tested and which can change fast with the wavelength. The mean index doesn't rise from 656 nm to 486, where it is 4.35 and 3.95, so it has no Abbe number.", "Sunlight (AM1.5G) offers 40.1 mA/cm² above the band gap of 1.20 eV, of which a film 500 nm thick on a mirror, with no reflection at its front, absorbs 34.3 by direct transitions. With only the radiative loss of a perfect absorber with that gap, a film's efficiency would be 28.4%.", "Without the coupling, by the same functional and shift, absorption would reach 1 per μm at 1.91 eV, which is 0.25 eV above its band gap of 1.66 eV; at 589 nm the absorption would be 10 per μm and the index 4.40; a film's efficiency would be 20.5%.", "The remaining notes are on the crystal's structure and ground state.", "Another structure of this formula, one from Alexandria in space group P2_1/m, lies 60 meV per atom below the crystal."]}, "run_times": {"this_property": ["r²SCAN single point (20 atoms, 24 k-points): 21 s on 4 vCPUs (AMD EPYC).", "r²SCAN single point (20 atoms, 90 k-points): 15 s on 16 vCPUs (AMD EPYC).", "r²SCAN single point with band energies, 3 runs (20 atoms, 24 k-points): from 20 s (bands at 39 k-points) to 21 s (bands at 26 k-points) on 16 vCPUs (AMD EPYC), summing to 62 s.", "HSE06 single point with band energies (20 atoms, 36 k-points, bands at 6 k-points): 59 s on 32 vCPUs (AMD EPYC).", "r²SCAN+SOC single point with band energies (20 atoms, 24 k-points, with a search for the band edges over many further k-points): 47 s on 16 vCPUs (AMD EPYC).", "r²SCAN+SOC single point with independent-particle optics (20 atoms, 90 k-points, 720-point k-mesh for the optics, 190 empty bands): 43 min on 32 vCPUs (AMD EPYC).", "r²SCAN single point with independent-particle optics (20 atoms, 90 k-points, 720-point k-mesh for the optics, 95 empty bands): 4.8 min on 16 vCPUs (AMD EPYC).", "r²SCAN single point with independent-particle optics (20 atoms, 36 k-points, 95 empty bands): 12 min on 4 vCPUs (AMD EPYC).", "Together these used 26 vCPU-hours."]}}